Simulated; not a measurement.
{"formula": "Ti2VAl", "space_group": "P4/mmm", "property": "Bader charges", "method": {"name": "r²SCAN, with Bader's analysis of the density", "program": "our DFT code", "known_error": "In our tests on over 100 crystals, our DFT code's and VASP's mean charges of an element differed by 0.01 e in the median, and by about 0.3 e at most, in perchlorates, where our DFT code's match a calculation with all the electrons."}, "notes": ["A Bader charge is not an oxidation state: in a salt it's usually smaller, and in an alloy it also counts how the atoms share the space.", "Our own script averages the atoms' charges, and gives any maximum of the density on a bond between two like atoms of a non-metal or metalloid to those atoms.", "Electrons between the atoms, as in an electride, count as an atom's unless the density has a maximum there.", "The remaining notes are on the crystal's structure and ground state.", "A non-collinear magnetic order, of which none was calculated, may be lower.", "r²SCAN can give a metal moments that are too large, or that the real one lacks, and can choose the wrong order."], "caution": "The crystal's structure or ground state is in some doubt; see the notes after the results.", "structure": {"cell": {"a": 3.2, "c": 6.218}, "sites": [["Ti", "2g", 0, 0, 0.2415], ["V", "1c", 0.5, 0.5, 0], ["Al", "1d", 0.5, 0.5, 0.5]], "relaxed_in": "r²SCAN", "starting_structure": "a calculated one from the Alexandria database"}, "values": {"mean_charges_e": {"Ti": 0.78, "V": -0.59, "Al": -0.98}, "mean_basin_volumes_Å3": {"Ti": 12.9, "V": 17.7, "Al": 20.2}}, "ground_state": {"method": "r²SCAN", "program": "our DFT code", "energy_above_hull_meV_per_atom": 31, "magnetic_order": "antiferromagnetic"}, "notes_on_the_results": {"notes": ["The remaining notes are on the crystal's structure and ground state.", "Another structure of this formula, one built by analogy with a form of Ti₂NbAl, in space group Cmcm, lies 28 meV per atom below the crystal."]}, "run_times": {"this_property": ["Our DFT code, r²SCAN single point with Bader charges (8 atoms, 1,728 k-points, spin-polarised): 43 s on 16 vCPUs (Intel Xeon)."]}}